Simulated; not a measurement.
{"formula": "Nb12InGa3", "space_group": "Pmmm", "property": "optical response and colour of a metal", "method": {"name": "r²SCAN", "program": "dft", "known_error": "In our tests on 21 metals, its reflectance near 633 nm missed the measured one by 4 percentage points in the median, but by 19 to 28 in copper, TiN and AuAl₂, and in an earlier test by 38 in VN."}, "notes": ["The spectrum is that of independent particles, without local fields or spin–orbit coupling. The free electrons' damping isn't calculated, but taken as 0.1 eV. The transitions between bands are smeared by 0.1 eV, and their lifetimes, which would smooth peaks and dips, are left out.", "A reflectance is a flat surface's at normal incidence, and the colour is that of its mirror reflection in daylight. They and ε are means over polarisations. The film is free-standing and has that mean ε, and the sunlight is AM1.5G. The sphere is far smaller than the wavelength, and a value for a range is a mean over photon energy. The dip is the lowest clear local minimum from 390 to 750 nm, and its place is only rough.", "The lowest plasmon is taken as the first energy at which ε₁ rises through zero with an ε₂ under 2, or under 5 if that zero is sharp. The strongest peak of energy loss can lie far higher. Over 8 eV ε₁ often grazes zero, so the plasmon can be many eV wide, and another zero could have counted. Its energy hasn't been tested against measurement."], "structure": {"cell": {"a": 5.19, "b": 5.212, "c": 10.394}, "sites": [["Nb", "2i", 0.239, 0, 0], ["Nb", "2j", 0.2581, 0, 0.5], ["Nb", "2r", 0, 0.5, 0.1312], ["Nb", "2r", 0, 0.5, 0.3766], ["Nb", "4v", 0.5, 0.2477, 0.2578], ["In", "1f", 0.5, 0.5, 0], ["Ga", "1h", 0.5, 0.5, 0.5], ["Ga", "2q", 0, 0, 0.2497]], "relaxed_in": "r²SCAN", "starting_structure": "a calculated one from the Alexandria database"}, "values": {"unscreened_plasma_energy_of_free_electrons_eV": 3.25, "least_unscreened_plasma_energy_over_polarisations_eV": 3.18, "polarisation_of_plasmon_and_onset": "none, as they are those of the mean ε", "lowest_plasmon_eV": 19.3, "interband_onset_eV": null, "reflectance_percent": {"450 nm": 54, "550 nm": 58, "633 nm": 60, "650 nm": 60}, "permittivity_at_633_nm": {"ε1": -1.3, "ε2": 28}, "dip_in_reflectance": {"wavelength_nm": 480, "reflectance_percent": 53}, "interband_ε2": {"0.5 eV": 132, "0.75 eV": 62, "1 eV": 28, "1.25 eV": 31, "1.5 eV": 28, "2 eV": 27, "3 eV": 23, "5 eV": 10}, "plasmonic_quality_−ε1/ε2_at_633_nm": 0.05, "colour_CIELAB": {"L*": 81, "a*": 2, "b*": 3, "C*": 3}, "sunlight_absorbed_by_an_opaque_piece_percent": 37, "daylight_through_a_10_nm_film_percent": 18, "width_of_hyperbolic_range_eV": 0.0, "absorption_of_a_small_sphere_in_water_um2_per_um3": {"400 to 700 nm": 11, "700 to 1350 nm": 4.7}, "mean_interband_ε2_from_800_to_2500_nm": 48}, "ground_state": {"method": "r²SCAN", "program": "dft", "energy_above_hull_meV_per_atom": 45, "magnetic_order": "none"}, "notes_on_the_results": {"notes": ["The free electrons' plasma energy is 3.25 eV (3.2 along a, 3.3 along b and 3.2 along c). The mean ε₁ first rises through zero at 1.67 eV, but with an ε₂ of 28 that is too damped to count as a plasmon. The lowest zero that is sharp, or has little loss, is the plasmon at 19.30 eV.", "Up to 8 eV, the mean ε₂ of the transitions between bands has a local peak of 9.8 at 6.2 eV. It is already over 1 at 0.3 eV, the lowest energy that is looked at, so no onset is given. A clear window, in which it stays under 1 just above the plasmon, is looked for only where the plasmon lies under 5 eV.", "The absorption of a small sphere of it in water has no strong, clear peak between 0.5 and 5 eV, but rises to 54 μm² per μm³ by 5 eV. The sphere's plasmon needs ε₁ near −3.5 and a small ε₂.", "From 1.57 eV to 1.86 eV, ε₁ is negative for one polarisation and positive for another, and that is the widest of several such stretches. But to count as hyperbolic it has to be larger in size than ε₂ in both, and no such range is 0.05 eV wide. Within that stretch it comes nearest at 1.72 eV, where ε is −1.8 + 28i along a, 1.6 + 28i along b and 0.62 + 29i along c."]}, "run_times": {"this_property": ["r²SCAN single point with independent-particle optics (16 atoms, 216 k-points, 250 bands, k·p interpolation between the k-points): 3.9 min on 4 vCPUs (AMD EPYC)."]}}